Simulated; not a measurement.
{"formula": "Cu4Ge", "space_group": "I4/m", "property": "band gap", "method": {"name": "HSE06, without phonons or spin–orbit coupling", "program": "dft", "known_error": "In our tests HSE06 closed several narrow gaps, of up to 0.3 eV, and an optical one of 0.75 eV. A zero can also be false where the real crystal has a lower symmetry."}, "caution": "The crystal's structure or ground state is in some doubt; see the notes after the results.", "values": {"band_gap_eV": 0.0}, "structure": {"cell": {"a": 5.729, "c": 3.706}, "sites": [["Cu", "8h", 0.1952, 0.395, 0], ["Ge", "2a", 0, 0, 0]], "relaxed_in": "r²SCAN", "starting_structure": "a calculated one from the Alexandria database"}, "ground_state": {"method": "r²SCAN", "program": "dft", "energy_above_hull_meV_per_atom": 20, "band_gap_eV": 0.0, "magnetic_order": "none"}, "notes_on_the_results": {"notes": ["The remaining notes are on the crystal's structure and ground state.", "The crystal's relaxation moved far from the starting structure.", "The crystal's relaxation began in space group C2/m with 5 atoms in the primitive cell, and ended within 0.03 Å of the higher symmetry of space group I4/m."]}, "run_times": {"this_property": ["HSE06 single point with band energies (5 atoms, 360 k-points, bands at 5 k-points): 60 s on 16 vCPUs (Intel Xeon)."]}}